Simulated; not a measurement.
{"material": "P6₃/mcm Zr₅Si₃(10-11) on Fm-3m La(111)", "family": "joints between two conductors", "design": {"substrate": "La Fm-3m", "film": "Zr5Si3", "fit": 1}, "method": "One abrupt interface between two stoichiometric slabs in vacuum, at 0 K, with the film strained to the substrate. Indices are on the axes of each space group's standard setting. Each crystal was relaxed beforehand in r²SCAN+rVV10 in VASP. The learned potential PET-MAD ranked its faces and endings, and with D3 chose the arrangement, and but for magnetic metals and some other magnets set the film's thinning and inner displacements and each slab's far face, which DFT holds as they are. r²SCAN+rVV10 in our DFT code (PAW, 480 eV, dipole correction) relaxed up to 6 Å on each side of the interface, and the same atoms of each slab alone, for up to three pairs of endings. The values are those of the pair with the highest work of separation less the cost of its two cuts, which is the potential's less what the bare slabs gain in DFT.", "check_against_measurements": {"summary": "The works were compared with published values for 30 pairs. The 6 pairs of solid elements, whose values rest on estimated surface energies, were 0.27 J/m² off (root mean square), but the 24 of a metal on a carbide, nitride or boride, mostly measured as liquid drops and then raised by 28% (the median by which the solid metals' calculated surface energies exceed their liquids' measured surface tensions), were 1.3 J/m² too high on average, and their differences hardly beat predicting none (1.15 against 1.26 J/m²). The work functions of 41 faces, nearly all of elements, were 0.31 eV off, and 0.11 eV too low on average. Works between other compounds, and the distance, are unchecked. About a fifth of the library was added after this comparison: most of its magnets, ordered alloys and semimetals, every crystal of over 24 atoms, and those with Pr, Nd or a noble gas.", "properties": {"work of separation": {"bar": "missed, with an error in a change of 1.18 J/m², against a bar of 0.45 and 1.44 for predicting no change", "least_change_taken_as_resolved": "1.45 J/m²"}, "contact potential": {"bar": "missed, with an error in a change of 0.41 eV, against a bar of 0.30 and 0.82 for predicting no change", "least_change_taken_as_resolved": "0.45 eV"}}}, "warnings": ["Nothing tests how far the two crystals would react in time, or whether this interface could be grown. Other faces, endings or oxygen contents can give very different values."], "caution": "Some of these results are doubtful; see the notes after them.", "substrate": {"formula": "La", "space_group": "Fm-3m", "lattice_lengths_A": [5.255, 5.255, 5.255], "face": "(111)", "cells_in_the_ending": 1, "outer_planes_before_relaxing": "La, La at 3.0 Å", "bare_work_function_eV": 3.4}, "film": {"formula": "Zr5Si3", "space_group": "P6_3/mcm", "lattice_lengths_A": [7.985, 7.985, 5.552], "face": "(10-11)", "cells_in_the_ending": 1, "outer_planes_before_relaxing": "ZrSi, ZrSi at 0.5 Å, ZrSi at 0.9 Å, Zr₂ at 1.6 Å", "on_the_relaxed_bare_face": "each element's outermost atom lies at a depth of 0.0 Å for Zr and 0.3 Å for Si", "note": "The lattice lengths are the unstrained crystal's, and the bare levels the strained film's.", "bare_work_function_eV": 3.49}, "fit": "2 cells of Zr₅Si₃(10-11) on 12 of La(111), with [11-2-3] along [2-31], in 143.5 Å² and 144 atoms; the film is strained by +2.1% and −0.8% in the plane and −0.3% along its normal", "values": {"work_of_separation_J_per_m2": 2.58, "shortest_distance_across_A": 2.91, "contact_potential_eV": 0.08}, "standard_errors": {"work_of_separation_J_per_m2": 0.02, "contact_potential_eV": 0.07, "shortest_distance_across_A": 0.01}, "definitions": {"work_of_separation_J_per_m2": "The energy to part the interface into two relaxed slabs, with the film still strained.", "shortest_distance_across_A": "The shortest distance between an atom of the substrate and one of the film.", "contact_potential_eV": "The film's work function less the substrate's, on the bare faces that join.", "standard_errors": "Rough allowances for tied endings, a field in a slab, charge in r²SCAN's bands or a semimetal's gap on the k-mesh. They aren't statistical, and leave out the method's own error."}, "search": ["the learned potential PET-MAD, with D3's dispersion, relaxed 48 placings of 3 pairs of endings, and has a work of separation of 2.69 J/m² for this one", "Zr₅Si₃ ends, before relaxing and in one cell of its face, in ZrSi, ZrSi at 0.5 Å, ZrSi at 0.9 Å, Zr₂ at 1.6 Å"], "other_endings": ["in the same DFT with Zr₅Si₃ ending in Zr₂, ZrSi at 0.7 Å, ZrSi at 1.1 Å, ZrSi at 1.5 Å, which ranks 0.03 J/m² behind: contact potential −0.06 eV and work of separation 2.55 J/m², with a bare work function of 3.35 eV for Zr₅Si₃ and Zr–La nearest across (its joined cell's furthest atom, of La, moved 0.92 Å; less sure, for a rearranged bare slab)", "in the same DFT with Zr₅Si₃ ending in Zr, ZrSi at 0.6 Å, ZrSi at 1.1 Å, ZrSi at 1.5 Å (the cut goes through a plane of Zr₂, and leaves it partly filled, with Zr), which ranks 0.12 J/m² behind: contact potential +0.03 eV and work of separation 2.44 J/m², with a bare work function of 3.44 eV for Zr₅Si₃ and Zr–La nearest across (its joined cell's furthest atom, of La, moved 2.59 Å; less sure, for a rearranged joined cell, a rearranged bare slab and a slab that may have changed form)", "another pair of endings ties with the first, in this ranking or in the potential's alone, so its values could have come first"], "bonding": "shortest distance across 2.91 Å (Zr–La, the film's atom first); contacts within 1.17 times their covalent radii and 0.7 Å of both atoms' shortest: Zr–La 16.7 per nm² at 2.91–3.79 Å, Si–La 13.9 per nm² at 2.98–3.43 Å", "structure": {"cell_A": [[-1.858, 9.653, 0.0], [-14.863, 0.0, 0.0], [0.0, 0.0, 35.84]], "symbols": "La La La La La La La La La La La La La La La La La La La La La La La La La La La La La La La La La La La La La La La La La La La La La La La La Zr Zr Si Zr Zr Si Zr Si Zr Zr Si Zr Zr Si Zr Si Zr Zr Si Zr Zr Si Zr Si Zr Zr Si Zr Zr Si Zr Si Zr Zr Si Zr Zr Si Zr Si Zr Zr Si Zr Zr Si Zr Si Zr Zr Si Zr Zr Si Zr Si Zr Zr Si Zr Zr Si Zr Si Zr Zr Si Zr Zr Si Zr Si Zr Zr Si Zr Zr Si Zr Si Zr Zr Si Zr Zr Si Zr Si Zr Zr Si Zr Zr Si Zr Si", "substrate_atoms": 48, "positions_from_the_learned_potential_A": [[-13.0, 9.64, 6.63], [-9.28, 1.06, 9.42], [-13.06, 3.17, 12.34], [-12.57, 1.77, 15.25], [-13.0, 3.21, 6.63], [-11.14, 4.28, 9.42], [-14.5, 6.18, 13.1], [-14.72, 4.05, 16.16], [-14.86, 6.43, 6.63], [-13.0, 7.5, 9.42], [-16.46, 9.49, 12.29], [-15.67, 8.45, 16.04], [-9.29, 9.64, 6.63], [-5.57, 1.06, 9.42], [-9.11, 3.18, 12.52], [-8.68, 1.3, 15.31], [-9.29, 3.21, 6.63], [-7.42, 4.28, 9.42], [-11.1, 6.41, 11.79], [-10.79, 4.75, 14.95], [-11.14, 6.43, 6.63], [-9.28, 7.5, 9.42], [-13.04, 9.65, 12.48], [-11.68, 7.97, 14.96], [-5.57, 9.64, 6.63], [-1.85, 1.06, 9.42], [-5.64, 3.72, 12.5], [-5.13, 1.22, 14.19], [-5.57, 3.21, 6.63], [-3.71, 4.28, 9.42], [-7.74, 6.55, 12.78], [-7.22, 4.2, 16.15], [-7.43, 6.43, 6.63], [-5.57, 7.5, 9.42], [-9.28, 9.61, 12.24], [-8.23, 8.47, 16.29], [-16.72, 9.64, 6.63], [-13.0, 1.06, 9.42], [-1.85, 3.15, 12.56], [-1.87, 0.71, 14.99], [-1.85, 3.21, 6.63], [-14.86, 4.28, 9.42], [-3.39, 6.46, 12.58], [-2.83, 4.49, 15.2], [-3.71, 6.43, 6.63], [-1.85, 7.5, 9.42], [-5.41, 9.48, 11.93], [-5.23, 7.14, 15.15], [-4.83, 7.64, 29.13], [-12.34, 7.61, 29.21], [-14.84, 6.77, 28.73], [-14.96, 9.6, 28.79], [-9.72, 5.73, 28.27], [-13.89, 2.6, 28.35], [-1.3, 4.37, 28.21], [-3.92, 5.29, 27.96], [-2.27, 7.47, 27.25], [-12.9, 5.02, 27.31], [-11.27, 7.22, 26.7], [-13.91, 8.22, 26.56], [-5.5, 6.7, 26.21], [-14.32, 0.21, 26.27], [-15.15, 2.92, 25.87], [-15.23, 5.77, 25.83], [-2.86, 4.8, 25.19], [-10.3, 4.88, 25.14], [-12.81, 3.9, 24.56], [-12.9, 6.76, 24.43], [-16.03, 7.76, 24.09], [-13.7, 9.47, 24.08], [-14.1, 1.47, 23.72], [-10.24, 7.28, 23.6], [-15.09, 4.61, 23.01], [-4.41, 7.02, 23.0], [-2.75, 9.16, 22.41], [-11.9, 5.32, 22.29], [-11.83, 8.68, 21.9], [-14.16, 6.97, 21.93], [-13.09, 0.03, 21.56], [-13.19, 2.89, 21.46], [-9.21, 6.77, 20.88], [-1.78, 6.83, 20.82], [-4.28, 5.86, 20.18], [-4.36, 8.72, 20.14], [-13.99, 4.88, 19.76], [-11.71, 6.63, 19.8], [-13.97, 8.22, 19.4], [-16.59, 9.23, 19.33], [-6.57, 6.66, 18.72], [-2.36, 4.17, 18.85], [-15.61, 6.27, 18.14], [-3.28, 7.34, 17.87], [-9.9, 5.9, 17.78], [-12.12, 4.08, 17.66], [-12.91, 6.72, 17.24], [-4.65, 5.0, 17.45], [-11.33, 2.81, 29.13], [-3.98, 2.78, 29.21], [-6.48, 1.94, 28.73], [-6.6, 4.77, 28.79], [-1.36, 0.9, 28.27], [-7.39, 7.43, 28.35], [-9.66, 9.2, 28.21], [-10.43, 0.46, 27.96], [-8.77, 2.65, 27.25], [-4.54, 0.19, 27.31], [-2.91, 2.39, 26.7], [-5.55, 3.39, 26.56], [-12.0, 1.87, 26.21], [-7.82, 5.03, 26.27], [-8.65, 7.75, 25.87], [-6.87, 0.94, 25.83], [-11.22, 9.62, 25.19], [-1.94, 0.05, 25.14], [-6.31, 8.73, 24.56], [-4.54, 1.93, 24.43], [-7.67, 2.94, 24.09], [-5.34, 4.64, 24.08], [-7.6, 6.29, 23.72], [-1.88, 2.45, 23.6], [-8.59, 9.43, 23.01], [-10.91, 2.2, 23.0], [-9.25, 4.34, 22.4], [-3.54, 0.5, 22.29], [-3.49, 3.88, 21.92], [-5.81, 2.15, 21.93], [-6.6, 4.88, 21.56], [-6.69, 7.74, 21.45], [-0.85, 1.93, 20.9], [-8.28, 2.0, 20.8], [-10.78, 1.02, 20.21], [-10.88, 3.87, 20.14], [-5.63, 0.1, 19.75], [-3.35, 1.8, 19.8], [-5.61, 3.4, 19.42], [-8.23, 4.45, 19.31], [-13.07, 1.72, 18.73], [-10.75, 8.99, 18.72], [-7.21, 1.5, 18.04], [-9.85, 2.48, 17.89], [-1.39, 1.19, 17.83], [-5.52, 9.08, 17.62], [-4.47, 2.07, 17.19], [-11.15, 0.01, 17.22]], "relaxed_positions_A": [[-13.0, 9.64, 6.63], [-9.28, 1.06, 9.42], [-12.91, 3.49, 12.33], [-12.38, 1.83, 15.49], [-13.0, 3.21, 6.63], [-11.14, 4.28, 9.42], [-14.42, 6.26, 13.26], [-14.68, 4.07, 16.45], [-14.86, 6.43, 6.63], [-13.0, 7.5, 9.42], [-16.27, 9.62, 12.41], [-15.55, 8.53, 16.37], [-9.29, 9.64, 6.63], [-5.57, 1.06, 9.42], [-9.17, 3.26, 12.64], [-8.61, 1.27, 15.62], [-9.29, 3.21, 6.63], [-7.42, 4.28, 9.42], [-10.88, 6.53, 12.14], [-10.58, 4.78, 15.18], [-11.14, 6.43, 6.63], [-9.28, 7.5, 9.42], [-12.95, 9.82, 12.55], [-11.68, 8.07, 14.96], [-5.57, 9.64, 6.63], [-1.85, 1.06, 9.42], [-5.43, 4.25, 12.4], [-5.11, 1.39, 14.2], [-5.57, 3.21, 6.63], [-3.71, 4.28, 9.42], [-7.75, 6.73, 12.9], [-7.17, 4.17, 16.46], [-7.43, 6.43, 6.63], [-5.57, 7.5, 9.42], [-9.27, 9.8, 12.27], [-8.21, 8.55, 16.55], [-16.72, 9.64, 6.63], [-13.0, 1.06, 9.42], [-1.65, 3.11, 12.74], [-1.9, 0.61, 15.31], [-1.85, 3.21, 6.63], [-14.86, 4.28, 9.42], [-3.05, 6.69, 13.06], [-2.83, 4.34, 15.43], [-3.71, 6.43, 6.63], [-1.85, 7.5, 9.42], [-5.24, 9.34, 12.15], [-5.51, 6.94, 15.56], [-4.73, 7.62, 29.44], [-12.24, 7.59, 29.52], [-14.74, 6.76, 29.04], [-14.86, 9.59, 29.1], [-9.62, 5.71, 28.58], [-13.79, 2.59, 28.65], [-1.2, 4.35, 28.51], [-3.82, 5.27, 28.27], [-2.17, 7.46, 27.55], [-12.8, 5.0, 27.62], [-11.17, 7.2, 27.01], [-13.81, 8.2, 26.87], [-5.4, 6.68, 26.52], [-14.22, 0.19, 26.58], [-15.05, 2.91, 26.18], [-15.13, 5.75, 26.14], [-2.76, 4.78, 25.5], [-10.19, 4.86, 25.44], [-12.71, 3.88, 24.86], [-12.8, 6.74, 24.74], [-15.92, 7.75, 24.4], [-13.6, 9.45, 24.38], [-14.0, 1.45, 24.03], [-10.14, 7.26, 23.9], [-14.99, 4.59, 23.32], [-4.31, 7.01, 23.3], [-2.65, 9.14, 22.7], [-11.79, 5.31, 22.6], [-11.74, 8.68, 22.21], [-14.05, 6.95, 22.22], [-12.99, 0.02, 21.85], [-13.1, 2.89, 21.76], [-9.1, 6.77, 21.19], [-1.68, 6.81, 21.11], [-4.16, 5.83, 20.43], [-4.27, 8.7, 20.43], [-13.88, 4.89, 20.07], [-11.6, 6.65, 20.12], [-13.84, 8.24, 19.69], [-16.48, 9.21, 19.6], [-6.47, 6.64, 19.06], [-2.26, 4.15, 19.11], [-15.47, 6.3, 18.44], [-3.2, 7.3, 18.1], [-9.8, 5.9, 18.08], [-12.02, 4.07, 17.89], [-12.71, 6.76, 17.54], [-4.57, 4.97, 17.78], [-11.23, 2.79, 29.44], [-3.88, 2.76, 29.52], [-6.38, 1.93, 29.04], [-6.5, 4.76, 29.1], [-1.26, 0.89, 28.58], [-7.29, 7.41, 28.65], [-9.56, 9.18, 28.51], [-10.33, 0.45, 28.27], [-8.67, 2.63, 27.55], [-4.44, 0.18, 27.62], [-2.81, 2.38, 27.01], [-5.45, 3.38, 26.87], [-11.9, 1.86, 26.52], [-7.71, 5.02, 26.58], [-8.54, 7.74, 26.18], [-6.77, 0.93, 26.14], [-11.12, 9.61, 25.5], [-1.83, 0.04, 25.44], [-6.21, 8.71, 24.86], [-4.44, 1.92, 24.74], [-7.56, 2.92, 24.4], [-5.24, 4.63, 24.38], [-7.5, 6.28, 24.03], [-1.78, 2.44, 23.9], [-8.48, 9.42, 23.32], [-10.81, 2.18, 23.3], [-9.15, 4.32, 22.69], [-3.43, 0.49, 22.6], [-3.38, 3.86, 22.21], [-5.7, 2.13, 22.23], [-6.48, 4.87, 21.86], [-6.6, 7.74, 21.77], [-0.75, 1.92, 21.2], [-8.18, 2.0, 21.09], [-10.68, 1.04, 20.51], [-10.79, 3.89, 20.42], [-5.53, 0.07, 20.06], [-3.25, 1.79, 20.09], [-5.53, 3.37, 19.71], [-8.14, 4.45, 19.62], [-12.99, 1.73, 19.04], [-10.65, 9.01, 19.06], [-7.11, 1.48, 18.34], [-9.74, 2.48, 18.18], [-1.34, 1.12, 18.12], [-5.46, 9.02, 17.92], [-4.37, 2.01, 17.42], [-11.01, 0.02, 17.48]], "largest_force_eV_per_A": 0.062}, "notes_on_the_results": {"warnings": ["The joined cell has rearranged, moving an atom of La in La by 2.7 Å, and another search could end elsewhere.", "Alone, the slab of La has rearranged, moving an atom of La by 1.8 Å. Its bare levels are that slab's, and the work is measured against it.", "In the joined cell, through much of the slab of La, some distances between neighbours have changed by about 0.6 Å beyond any strain, so it may no longer have the structure that is named."]}, "run_times": ["structure search with the learned potential PET-MAD and D3 (144 atoms): 671 s on 16 vCPUs (AMD EPYC).", "r²SCAN+rVV10 relaxation of a slab in our DFT code, 8 runs (48 to 144 atoms): 150 to 4,300 s each on 16 vCPUs (AMD EPYC).", "r²SCAN+rVV10 single point of a slab in our DFT code, 4 runs (48 to 144 atoms): 189 to 4,794 s each on 16 vCPUs (AMD EPYC, Intel Xeon).", "r²SCAN+rVV10 relaxation of a slab in our DFT code, 3 runs (96 atoms): 88 to 206 s each on 16 vCPUs (AMD EPYC).", "r²SCAN+rVV10 single point of a slab in our DFT code, 3 runs (96 atoms): 52 to 274 s each on 16 vCPUs (AMD EPYC, Intel Xeon)."]}